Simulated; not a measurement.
{"step": "SiHI* → SiI* + H*", "face": "NiSi(111)", "about": "Part of a network of reactions for the thermal atomic layer deposition of NiSi on itself. The slab was cut from the crystal at rev-vdW-DF2's lattice (a = 5.156, b = 3.364, c = 5.600 Å), and is 8.2 Å thick, with its lowest 57% of atoms held and Ni and Si outermost. In rev-vdW-DF2 it had the lowest surface energy, by only 1 to 3%, of 39 endings of 9 low-index faces that aren't polar, each in its smallest cell, at chemical potentials midway between those of the film's equilibria with its two neighbouring solids. In rev-vdW-DF2's tests of this slab with Cl, CO and an adatom, a finer k-mesh than the energies' moved an energy of adsorption by up to 0.01 eV (0.8%), a wider cell (where the site was the same) by 0.009 eV (0.7%), and more held layers by 0.03 eV (2.3%), where the percentages are of those energies' mean size.", "method": "Plane-wave PAW DFT in our DFT code. rev-vdW-DF2 made the structures and vibrations, from starts that learned potentials proposed, and r²SCAN+rVV10, optB88-vdW and RPBE are single points on those structures. optB88-vdW is close kin to rev-vdW-DF2, so their agreement shows little, and RPBE has no dispersion, so it binds large fragments too weakly. A star marks what is adsorbed. Each fragment is alone in its cell on a clean face, where a film that grows is crowded and rough. Energies are electronic, with no zero-point energy unless they say so. The slab is Ni42Si48, with its lowest 51 atoms held, in a cell of 1.16 nm² by 25 Å, with a dipole correction. Its k-mesh is 2×2 shifted for structures and 3×3 shifted for energies, which are extrapolated from a Gaussian smearing of 0.2 eV. Each energy had a search for lower electronic states. rev-vdW-DF2's also tested for a magnet, and the other methods have spin only where it found one. Wavenumbers are with the slab held still, so by the reduced mass the stretch of a bond to one of its atoms is too low, by up to about half where that atom is much the lighter. Reactants and products are each at their lowest found, and apart, from runs that aren't among those timed here. Atoms count as bonded within 1.22 times the sum of their covalent radii plus 0.1 Å, and hollows of different stacking aren't told apart.", "search": "The learned potential PET-MAD began 18 scans and 40 guesses with the bonds half made, and refined the lowest, which it also tried at 24 other places. Another learned potential climbed from 32 copies of the lowest tops. DFT tried 3 of the lowest paths, and a lower one may exist. Moves between sites and conformers are taken to be faster than the step. One calculator jumped between all these structures, which is the likely cause of any warning on its trajectory's energy.", "known_errors": ["Against 15 barriers of small molecules on Ru, Rh, Ir and NiAl, derived from measurements (three are those of functionals that match molecular beams, one of them RPBE), the mean absolute error was 0.41 eV (46% of the mean size) in rev-vdW-DF2, 0.50 (55%) in r²SCAN+rVV10, 0.35 (39%) in optB88-vdW and 0.16 (18%) in RPBE. On average rev-vdW-DF2 put the 7 from the gas 0.56 eV (77%) too low, the 5 splittings on the surface 0.29 eV (31%) too low and the 3 recombinations 0.28 eV (22%) too high. In rev-vdW-DF2, 29 differences between them of over 0.2 eV (0.87 on average) were 58% off, and 86% had the right sign. So rev-vdW-DF2 missed our pass mark (0.2 eV and 25%, with differences under 50% off and 85% right in sign). RPBE met it. Trends between faces are barely tested. No measured case had a halogen, a precursor or a large ligand, or was on Mo or a silicide.", "A random 162 steps were searched again on PET-MAD alone, about three times as hard and from another seed. In rev-vdW-DF2 its top was over 0.1 eV lower (about 14% of a typical barrier) in 24, and that much higher in 11. Only 10 of the lower ones were converged saddles that lead to the products, and those were at most 0.5 eV lower.", "As a test of the program alone, VASP made r²SCAN+rVV10 single points on the same structures for 1099 steps of smaller fragments without spin. Its barriers differed from our DFT code's by a mean 0.004 eV (0.6% of their mean size), and by at most 0.03."], "outcome": "The top is a saddle that was converged on DFT's forces, with a negative curvature along its mode. DFT relaxations from its two sides gave the structures before and after it. Those could stop at 0.05 eV/Å, so either may be a shelf and no true minimum.", "top_above_the_reactants_eV": {"rev-vdW-DF2": 0.5, "r²SCAN+rVV10": 0.57, "optB88-vdW": 0.57, "RPBE": 0.45, "range": "0.12 eV, 23% of their mean size (0.07 eV without RPBE)"}, "reaction_energy_eV": {"rev-vdW-DF2": -0.84, "r²SCAN+rVV10": -1.06, "optB88-vdW": -0.74, "RPBE": -0.85, "range": "0.32 eV, 37% of their mean size (0.32 eV without RPBE)", "signs": "agree"}, "rates": {"about": "By transition-state theory, at kT/h over the highest in free energy of the top and the two sides, with no tunnelling, diffusion or count of equivalent paths. Where two fragments meet, a constant is per site, and is to be multiplied by both coverages. The adsorbate's atoms vibrate harmonically on a rigid slab, with imaginary modes and those under 50 cm⁻¹ raised to that, which understates the entropy of what is loosely bound.", "°C": [200, 300, 400], "forward": {"rev-vdW-DF2_zero_point_change_to_the_top_eV": -0.06, "rev-vdW-DF2_prefactor_over_the_top_at_300_°C_per_s": "2.4e+12", "log10_rate_constant_per_s": {"rev-vdW-DF2": [7.7, 8.5, 9.1], "r²SCAN+rVV10": [7.0, 8.0, 8.6], "optB88-vdW": [6.9, 7.9, 8.6], "RPBE": [8.2, 9.0, 9.5], "range": [1.3, 1.1, 0.9], "range_without_RPBE": [0.8, 0.6, 0.5]}}, "backward": {"rev-vdW-DF2_zero_point_change_to_the_top_eV": -0.06, "rev-vdW-DF2_prefactor_over_the_top_at_300_°C_per_s": "3.1e+12", "log10_rate_constant_per_s": {"rev-vdW-DF2": [-1.2, 1.2, 2.9], "r²SCAN+rVV10": [-4.3, -1.3, 0.8], "optB88-vdW": [-0.9, 1.5, 3.1], "RPBE": [-0.8, 1.6, 3.2], "range": [3.5, 2.9, 2.4], "range_without_RPBE": [3.4, 2.8, 2.3]}}}, "in_rev-vdW-DF2": {"apart": {"SiHI*": "Si to 2 Si", "H*": "H to 1 Si", "SiI*": "Si to 2 Ni and 3 Si"}, "along_the_path": {"before": {"eV_against_the_top_on_the_structures_mesh": -0.06, "parting_Si1–H2_Å": 1.52, "bonded": "Si to 1 Ni and 2 Si"}, "top": {"eV_against_the_top_on_the_structures_mesh": 0.0, "parting_Si1–H2_Å": 1.67, "bonded": "Si to 1 Ni and 3 Si; H to 1 Si"}, "after": {"eV_against_the_top_on_the_structures_mesh": -0.95, "parting_Si1–H2_Å": 3.27, "bonded": "Si to 2 Ni and 3 Si; H to 1 Si"}}, "at_the_top": {"bonds_to_the_slab_Å": {"Si1–Si(s)": [2.4, 2.4, 2.92], "Si1–Ni(s)": [2.81], "H2–Si(s)": [1.89]}, "own_bonds_Å": {"Si1–H2": 1.67, "Si1–I3": 2.52}, "bader_charge_e": -0.2, "bader_charges_e": {"Si1": 0.76, "H2": -0.53, "I3": -0.43}, "work_function_eV": {"clean": 4.92, "with_it": 5.16}, "d_band_centre_of_the_bonded_atoms_when_clean_eV": -2.19, "largest_move_of_a_slab_atom_Å": 0.15, "wavenumbers_cm-1": "15 24 78 117 264 338 516 682 1234", "structure_Å": "Si1 0.00 0.00 1.11; H2 1.03 1.28 1.41; I3 -1.19 -0.25 3.32; Ni(s) 0.96 0.38 -1.50; Si(s) -1.10 1.28 -0.61; Si(s) -1.39 -2.19 -0.23; Si(s) 1.72 -1.29 0.02; Si(s) 1.86 2.07 -0.09"}}, "doubts": ["Some of these results are doubtful; see the notes after them."], "notes_on_the_results": {"doubts": ["On a rigid slab the saddle has no imaginary mode, so its lowest one is left out of the rates."]}, "run_times": ["a search for a fragment's poses with the learned potential PET-MAD (93 atoms): 231 s on 16 vCPUs (AMD EPYC).", "a search for a step's saddles with the learned potential PET-MAD (93 atoms): 1,878 s on 16 vCPUs (AMD EPYC).", "rev-vdW-DF2 search for a saddle and its ends in our DFT code, with the learned potential PET-MAD choosing the steps, 2 runs (93 atoms): 642 to 1,389 s each on 16 vCPUs (AMD EPYC, Intel Xeon).", "rev-vdW-DF2 relaxation of a slab in our DFT code (90 atoms): 40 s on 16 vCPUs (AMD EPYC).", "rev-vdW-DF2 single point on a slab in our DFT code, with a search for lower electronic states, 3 runs (90 to 93 atoms): 27 to 385 s each on 16 vCPUs (AMD EPYC).", "r²SCAN+rVV10 single point on a slab in our DFT code, with a search for lower electronic states, 2 runs (90 to 93 atoms): 126 to 213 s each on 16 vCPUs (AMD EPYC).", "optB88-vdW single point on a slab in our DFT code, with a search for lower electronic states, 2 runs (90 to 93 atoms): 38 to 44 s each on 16 vCPUs (AMD EPYC).", "RPBE single point on a slab in our DFT code, with a search for lower electronic states, 2 runs (90 to 93 atoms): 29 to 40 s each on 16 vCPUs (AMD EPYC).", "searches for saddles and their ends with a learned potential, and not DFT (93 atoms): 23 s on one shared H100.", "rev-vdW-DF2 force constants of an adsorbate by finite differences in our DFT code (93 atoms): 293 s on 16 vCPUs (AMD EPYC)."]}